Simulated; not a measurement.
{"formula": "PbOsF6", "space_group": "P-1", "property": "a calculation that gave no result", "of": {"calculation": "magnetocrystalline anisotropy", "settings": {"functional": "r2SCAN", "self-consistent": false}}, "method": {"name": "magnetocrystalline anisotropy, for the crystal as relaxed in r²SCAN", "program": "dft"}, "notes": ["The remaining notes are on the crystal's structure and ground state.", "The magnetic orders were compared without spin–orbit coupling, which is strong on Os, and can change which is lowest.", "r²SCAN can choose the wrong magnetic order, or give one to a crystal that really has none."], "caution": "The crystal's structure or ground state is in some doubt; see the notes after the results.", "structure": {"cell": {"a": 4.661, "b": 5.591, "c": 5.705, "alpha": 96.56, "beta": 106.9, "gamma": 113.24}, "sites": [["Pb", "1a", 0, 0, 0], ["Os", "1g", 0, 0.5, 0.5], ["F", "2i", 0.1011, 0.2573, 0.6796], ["F", "2i", 0.2348, 0.4641, 0.2739], ["F", "2i", 0.3664, 0.8243, 0.7654]], "relaxed_in": "r²SCAN", "starting_structure": "a calculated one, made by putting other elements into a structure from the Materials Project or the Crystallography Open Database and relaxing it with the learned potential PET-OMat"}, "ground_state": {"method": "r²SCAN", "program": "dft", "energy_above_hull_meV_per_atom": 76, "magnetic_order": "antiferromagnetic", "kind_of_order_is_decided_in_this_method": false}, "notes_on_the_results": {"notes": ["The anisotropy is not settled, since second variation couldn't be solved, and self-consistent runs alone aren't made for an order of so low a symmetry. The finest k-mesh has 75 points, with a smearing of 0.05 eV.", "The remaining notes are on the crystal's structure and ground state.", "The crystal's relaxation began in space group R-3 with 8 atoms in the primitive cell, and didn't keep that symmetry.", "The magnetic order is undecided, since the lowest states are too close to rank with confidence.", "Without a U, the gap in r²SCAN of a compound with moments on an open d shell can be several times too narrow."]}, "run_times": {"this_calculation": ["r²SCAN single point with force-theorem magnetic anisotropy, stopped by an error (16 atoms, 75 k-points, spin-polarised): 61 s on 16 vCPUs (Intel Xeon).", "r²SCAN single point (16 atoms, 75 k-points, spin-polarised): 34 s on 16 vCPUs (Intel Xeon).", "pymatgen, Ewald sums of magnetic dipoles: 1 s on 4 vCPUs (Intel Xeon).", "Together these used 25 vCPU-minutes."]}}